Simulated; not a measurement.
{"fragment": "Ru(dmbd)(CO)2", "formula": "RuC8H10O2", "abbreviations": {"dmbd": "2,3-dimethylbutadiene, C6H10"}, "face": "RuAl(110)", "about": "Part of a network of reactions for the thermal atomic layer deposition of RuAl on itself. The slab was cut from the crystal at rev-vdW-DF2's lattice (a = 2.993 Å), and is 6.3 Å thick, with its lowest 50% of atoms held and Al and Ru outermost. In rev-vdW-DF2 its surface energy is 42% above that of the lowest face that was tried, (100), at chemical potentials midway between those of the film's equilibria with its two neighbouring solids. In rev-vdW-DF2's tests of this slab with Cl, CO and an adatom, a finer k-mesh than the energies' moved an energy of adsorption by up to 0.007 eV (0.4%), a wider cell (where the site was the same) by 0.01 eV (0.6%), and more held layers by 0.05 eV (2.7%), where the percentages are of those energies' mean size. The clean slab has no moment in rev-vdW-DF2, but r²SCAN+rVV10 has a magnetic state that is 1 meV an atom lower, which isn't used.", "method": "Plane-wave PAW DFT. rev-vdW-DF2 made the structures and vibrations, from starts that learned potentials proposed, and r²SCAN+rVV10, optB88-vdW and RPBE are single points on those structures. optB88-vdW is close kin to rev-vdW-DF2, so their agreement shows little, and RPBE has no dispersion, so it binds large fragments too weakly. A star marks what is adsorbed. Each fragment is alone in its cell on a clean face, where a film that grows is crowded and rough. Energies are electronic, with no zero-point energy unless they say so. The slab is Al56Ru56, with its lowest 56 atoms held, in a cell of 1.77 nm² by 25 Å, with a dipole correction. Its k-mesh is 2×2 shifted for structures and 3×3 shifted for energies, which are extrapolated from a Gaussian smearing of 0.2 eV. Each energy had a search for lower electronic states. rev-vdW-DF2's also tested for a magnet, and the other methods have spin only where it found one. Free molecules and solids were relaxed in rev-vdW-DF2 too, in cells and meshes of their own, and each method has one cutoff for them and the slab. Atoms count as bonded within 1.22 times the sum of their covalent radii plus 0.1 Å, and hollows of different stacking aren't told apart. Wavenumbers are with the slab held still, so by the reduced mass the stretch of a bond to one of its atoms is too low, by up to about half where that atom is much the lighter.", "search": "The learned potential PET-MAD relaxed 112 starts, which were made by docking it at random sites. It then tried 96 changes to the lowest. Another learned potential relaxed 144 more starts. DFT relaxed 4 of the proposed structures.", "known_errors": ["Against 9 binding energies of H, O and small molecules on Ru, Rh and Ir, derived from measurements, the mean absolute error was 0.33 eV (29% of the mean size) in rev-vdW-DF2, 0.49 (43%) in r²SCAN+rVV10, 0.33 (29%) in optB88-vdW and 0.29 (25%) in RPBE. In rev-vdW-DF2, all of them were too strong. RPBE's error is mostly that of NH₃ and two alkanes, which it binds too weakly or not at all. In rev-vdW-DF2, 7 differences between them of over 0.2 eV (0.61 on average) were 25% off, and 100% had the right sign. So rev-vdW-DF2 missed our pass mark (0.2 eV and 25%, with differences under 50% off and 85% right in sign). Trends between faces are barely tested. No measured case had a halogen, a precursor or a large ligand, or was on Mo or a compound.", "In all 26 whole reactions that were checked against tabulated enthalpies (of metal halides, carbonyls and RuO₄), all four methods put the way from the gaseous precursor to the film too far uphill, by a mean 1.6 to 1.9 eV a molecule (47% to 57% of the mean size). Their spread doesn't show this error, and how it's shared among the steps is unknown.", "A random 75 early fragments were searched again, about three times as hard and from another seed. In rev-vdW-DF2 that found a state over 0.1 eV lower (3% of a mean formation energy) in 6 of them, by at most 0.8 eV. The larger ones among them had had about 50 to 65 starts on PET-MAD, where later ones have 112."], "first_starts_that_became_something_else_on_PET-MAD": {"Ru(dmbd)(CO)* + CO*": 12, "Ru(CH3C(CH)C(CH2)CH3)(CO)2* + H*": 5, "Ru(CH3C(CH)C(CH2)CH3)(CO)* + CO* + H*": 1, "Ru(CH3C(CH2)C(CH2)CH2)(CO)2* + H*": 1, "others": 1}, "formation_energy_eV": {"reaction": "Ru(solid) + 8 CH4(g) + 2 H2O(g) → Ru(dmbd)(CO)2* + 13 H2(g)", "rev-vdW-DF2": 6.33, "r²SCAN+rVV10": 7.01, "optB88-vdW": 6.3, "RPBE": 9.31, "range": "3.01 eV, 42% of their mean size (0.71 eV without RPBE)", "signs": "agree"}, "in_rev-vdW-DF2": {"bonded": "Ru to 2 Al and 2 Ru; C to 1 Ru; H to 1 Ru; C to 1 Al and 2 Ru (×2); O to 1 Ru (×2)", "bonds_to_the_slab_Å": {"Ru1–Al(s)": [2.59, 2.61], "Ru1–Ru(s)": [2.68, 2.84], "C11–Ru(s)": [2.35], "H13–Ru(s)": [2.01], "C18–Ru(s)": [2.12, 2.23], "C18–Al(s)": [2.34], "O19–Ru(s)": [2.25], "C20–Ru(s)": [2.1, 2.19], "C20–Al(s)": [2.32], "O21–Ru(s)": [2.24]}, "own_bonds_Å": {"Ru1–C2": 2.21, "Ru1–C5": 2.24, "C2–C5": 1.42, "C5–C6": 1.5, "Ru1–C10": 2.21, "C5–C10": 1.44, "Ru1–C11": 2.22, "C10–C11": 1.45, "C10–C14": 1.5, "Ru1–C18": 2.03, "C18–O19": 1.24, "Ru1–C20": 2.05, "C20–O21": 1.25}, "bader_charge_e": -1.63, "bader_charges_e": {"Ru1": 0.15, "C2": -0.12, "C5": -0.05, "C6": 0.04, "C10": -0.08, "C11": -0.23, "C14": 0.02, "C18": 0.29, "O19": -1.08, "C20": 0.25, "O21": -1.06}, "work_function_eV": {"clean": 4.91, "with_it": 4.43}, "d_band_centre_of_the_bonded_atoms_when_clean_eV": -0.83, "largest_move_of_a_slab_atom_Å": 0.23, "wavenumbers_cm-1": "60 73 94 122 127 135 147 156 163 176 209 224 268 271 281 326 339 372 376 385 394 431 435 451 464 488 496 575 699 724 737 886 911 942 970 985 994 1014 1027 1154 1239 1306 1336 1360 1368 1384 1393 1419 1439 1444 1447 1466 1471 2529 2782 2937 2940 3013 3017 3038 3055 3057 3117", "poses_and_their_eV_above_it_on_the_structures_mesh": [["Ru to 2 Al and 2 Ru; C to 1 Ru; H to 1 Ru; C to 1 Al and 2 Ru (×2); O to 1 Ru (×2)", 0.0], ["Ru to 2 Al and 2 Ru; C to 1 Ru (×3); C to 1 Al and 2 Ru; O to 1 Ru", 0.01], ["Ru to 2 Al and 2 Ru; C to 1 Ru; C to 1 Al and 2 Ru (×2); O to 1 Ru (×2)", 0.01]], "structure_Å": "Ru1 0.00 0.00 1.93; C2 0.65 0.50 3.99; H3 1.73 0.36 3.94; H4 0.34 1.45 4.42; C5 -0.26 -0.60 4.07; C6 -1.51 -0.48 4.89; H7 -2.38 -0.96 4.43; H8 -1.76 0.57 5.07; H9 -1.34 -0.96 5.87; C10 0.03 -1.75 3.27; C11 1.27 -1.72 2.52; H12 2.17 -1.34 2.99; H13 1.49 -2.70 1.97; C14 -0.91 -2.92 3.20; H15 -1.97 -2.63 3.20; H16 -0.75 -3.60 4.06; H17 -0.72 -3.53 2.29; C18 -1.98 0.28 1.59; O19 -3.02 0.13 2.24; C20 0.39 1.98 1.55; O21 0.81 2.94 2.22; Al(s) 1.46 0.72 -0.07; Al(s) -1.18 -1.13 -0.10; Ru(s) -1.18 1.66 0.18; Ru(s) 1.27 -1.83 0.17; Ru(s) -3.56 -0.09 0.07; Ru(s) 1.26 3.33 0.05"}, "run_times": ["a search for a fragment's poses with the learned potential PET-MAD (133 atoms): 1,157 s on 16 vCPUs (AMD EPYC).", "relaxations with a learned potential, and not DFT (133 atoms): 43 s on one shared H100.", "rev-vdW-DF2 relaxation of a slab, 5 runs (112 to 133 atoms): 59 to 609 s each on 16 vCPUs (AMD EPYC, Intel Xeon).", "rev-vdW-DF2 single point on a slab, with a search for lower electronic states, 4 runs (112 to 133 atoms): 43 to 1,091 s each on 16 vCPUs (AMD EPYC, Intel Xeon).", "r²SCAN+rVV10 single point on a slab, with a search for lower electronic states, 2 runs (112 to 133 atoms): 177 to 342 s each on 16 vCPUs (AMD EPYC, Intel Xeon).", "optB88-vdW single point on a slab, with a search for lower electronic states, 2 runs (112 to 133 atoms): 154 to 302 s each on 16 vCPUs (Intel Xeon).", "RPBE single point on a slab, with a search for lower electronic states, 2 runs (112 to 133 atoms): 69 to 100 s each on 16 vCPUs (AMD EPYC, Intel Xeon).", "rev-vdW-DF2 force constants of an adsorbate by finite differences in the DFT code, 4 runs (133 atoms): 908 to 2,014 s each on 16 vCPUs (AMD EPYC, Intel Xeon)."]}